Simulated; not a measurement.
{"formula": "BaCu4SbP2", "space_group": "P4/mmm", "property": "electric field gradients and quadrupole couplings", "method": {"name": "r²SCAN", "program": "dft", "known_error": "In our tests on 74 crystals, 83 quadrupole couplings of various elements lay typically 10% from the measured ones, and within 25% four times in five, though small ones can be far off."}, "notes": ["The gradients are for atoms at rest. Vzz is the tensor's principal value of largest size. A coupling is the size of eQVzz/h, for the isotope's tabulated quadrupole moment Q (Stone, IAEA, INDC(NDS)-0833, 2021).", "Spin–orbit coupling is left out, which can move the gradients at and beside Sb. In our tests it moved some heavy elements' by next to nothing, and Bi's in Bi₂Se₃ by over half."], "caution": "Some of these results are doubtful; see the notes after them.", "structure": {"cell": {"a": 4.017, "c": 9.4}, "sites": [["Ba", "1a", 0, 0, 0], ["Cu", "4i", 0, 0.5, 0.3131], ["Sb", "1b", 0, 0, 0.5], ["P", "2h", 0.5, 0.5, 0.1977]], "relaxed_in": "r²SCAN", "starting_structure": "a calculated one from the Alexandria database"}, "values": {"sites": {"Ba": {"Vzz_1e21_V_per_m2": -4.0, "asymmetry": 0.0, "isotope": "137Ba", "quadrupole_coupling_size_MHz": 22.8, "highest_NQR_line_MHz": 11.4}, "Cu": {"Vzz_1e21_V_per_m2": -4.22, "asymmetry": 0.02, "Vzz_axis": "at right angles to c", "isotope": "63Cu", "quadrupole_coupling_size_MHz": 22.5, "highest_NQR_line_MHz": 11.2}, "Sb": {"Vzz_1e21_V_per_m2": -1.67, "asymmetry": 0.0, "isotope": "121Sb", "quadrupole_coupling_size_MHz": 21.9, "highest_NQR_line_MHz": 6.58}, "P": {"Vzz_1e21_V_per_m2": 1.95, "asymmetry": 0.0}}}, "ground_state": {"method": "r²SCAN", "program": "dft", "energy_above_hull_meV_per_atom": 54, "magnetic_order": "none"}, "notes_on_the_results": {"notes": ["Among the atoms of Cu, Vzz lies along 2 different directions.", "By Löwdin's projections, Cu's d orbitals hold 9.71 electrons, and dxy + dx²−y² − (dxz + dyz)/2 − dz² is +0.05, with z along the axis of Vzz. These counts move charge from anions to cations, so they compare only between sites with like neighbours, and to about 0.03 electron. A positive imbalance makes Vzz more positive, but uneven p orbitals, which aren't counted, often outweigh it.", "At Ba, Sb and P, a coarser mesh of k-points may change the gradient by up to a quarter, or by 0.04 × 10²¹ V/m² where it is small."]}, "run_times": {"this_property": ["r²SCAN single point with electric field gradients (8 atoms, 2,400 k-points): 13 s on 16 vCPUs (AMD EPYC).", "r²SCAN single point with electric field gradients (8 atoms, 1,210 k-points): 26 s on 4 vCPUs (Intel Xeon).", "r²SCAN single point (8 atoms, 576 k-points): 23 s on 4 vCPUs (Intel Xeon).", "Together these used 6.7 vCPU-minutes."]}}